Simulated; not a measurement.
{"material": "K in Ru", "family": "solutes and basal stacking faults in ruthenium and titanium", "design": {"metal": "Ru", "solute": "K"}, "subject": "A solute's effect on the basal stacking fault I₂ of an hcp metal", "method": "The DFT code: r²SCAN with PAW at 420 eV and Gaussian smearing of 0.2 eV, extrapolated to none. Periodic stacks of six basal layers of four atoms, with and without the intrinsic fault I₂, have their atoms relaxed in a fixed cell, on a mesh of 17×17×6 k-points in Ru and 15×15×6 in Ti. A solute's volume comes from the stress in a crystal of 96 atoms, which the learned potential PET-OMat (for Ru) or PET-MAD (for Ti) relaxes first. V, Cr, Mn, Fe and Co are given a starting spin. If that potential finds that a rattle lowers any stack with the solute, all four start from its rattled minima, on a coarser mesh.", "check_against_measurements": {"summary": "No measured slope was found for any hcp metal, so the checks are on others. Five solutes' slopes in Cu and Ag were off by 60% of their size, and the ratio between two pure fcc metals' faults by about 30%. A sixth slope, of Mg in Al (Kritzinger 1967), whose measured change is within its own error, was missed by 36 mJ/m² for each at.%. The one hcp metal with a measured fault, Co, came out with the wrong sign (−75 mJ/m², against 27, Korner 1983), and so isn't offered.", "properties": {"slope of the stacking-fault energy": {"bar": "unchecked", "least_change_taken_as_resolved": "20 mJ/m² per at.%"}}}, "limits": "All is at 0 K. The solute takes the place of a metal atom and lies at random, so it doesn't gather at the fault, and whether it would dissolve or precipitate isn't tested. Each solute has six images of itself two bond lengths away in its layer, with their spins parallel, and the slope is that between 0 and 4.2 at.%. A solute with spin starts from one state in each cell, and no lower one is sought.", "values": [{"property": "volume that one dissolved atom adds", "value": 9.027, "unit": "Å³"}, {"property": "stacking-fault energy of the pure metal", "value": 702.062, "unit": "mJ/m²"}, {"property": "slope of the stacking-fault energy", "value": -75.213, "unit": "mJ/m² per at.%"}], "report": "Ru is hcp here, with a = 2.704 Å, c = 4.262 Å and a bulk modulus of 339 GPa.\nIn the grain, K (in place of one Ru, 12 neighbours at 2.75–2.80 Å and the next at 3.76) changes the volume by +9.03 Å³, or +67% of one Ru atom's. The learned potential PET-OMat relaxed that cell, and r²SCAN relaxed it further.\nAt 0 K, the intrinsic stacking fault of pure Ru costs 702.1 mJ/m². With K as a quarter of the first, second or third layer from the fault, it costs 92.3, 406.6 or 667.1. Their mean, 388.7, stands for a random solution of 4.2 at.%, at that solution's own volume, so each at.% changes the fault's energy by -75.21 mJ/m².\nIn the learned potential PET-OMat a rattle lowers at least one of the stacks with K, so DFT relaxed all four from that potential's rattled minima. K ends 0.00 Å from the centre of its neighbours with no fault, and 0.29, 0.14 and 0.06 Å with one.", "cells": [{"cell": "clean grain", "k_mesh": [5, 5, 5], "energy_eV": -565507.420461315, "stress_GPa": [[-0.1759, 0.0, -0.0], [0.0, -0.1759, -0.0], [-0.0, -0.0, -0.1115]], "total_site_moment_bohr_magnetons": 0.0, "start_made_by": "the ideal lattice", "start_angstrom": {"symbols": ["Ru", "Ru", "Ru", "Ru", "Ru", "Ru", "Ru", "Ru", "Ru", "Ru", "Ru", "Ru", "Ru", "Ru", "Ru", "Ru", "Ru", "Ru", "Ru", "Ru", "Ru", "Ru", "Ru", "Ru", "Ru", "Ru", "Ru", "Ru", "Ru", "Ru", "Ru", "Ru", "Ru", "Ru", "Ru", "Ru", "Ru", "Ru", "Ru", "Ru", "Ru", "Ru", "Ru", "Ru", "Ru", "Ru", "Ru", "Ru", "Ru", "Ru", "Ru", "Ru", "Ru", "Ru", "Ru", "Ru", "Ru", "Ru", "Ru", "Ru", "Ru", "Ru", "Ru", "Ru", "Ru", "Ru", "Ru", "Ru", "Ru", "Ru", "Ru", "Ru", "Ru", "Ru", "Ru", "Ru", "Ru", "Ru", "Ru", "Ru", "Ru", "Ru", "Ru", "Ru", "Ru", "Ru", "Ru", "Ru", "Ru", "Ru", "Ru", "Ru", "Ru", "Ru", "Ru", "Ru"], "cell": [[10.8148, 0.0, 0.0], [-5.4074, 9.365892, 0.0], [0.0, 0.0, 12.7848]], "positions": [[0.0, 0.0, 0.0], [0.0, 1.560982, 2.1308], [0.0, 0.0, 4.2616], [0.0, 1.560982, 6.3924], [0.0, 0.0, 8.5232], [0.0, 1.560982, 10.654], [-1.35185, 2.341473, 0.0], [-1.35185, 3.902455, 2.1308], [-1.35185, 2.341473, 4.2616], [-1.35185, 3.902455, 6.3924], [-1.35185, 2.341473, 8.5232], [-1.35185, 3.902455, 10.654], [-2.7037, 4.682946, 0.0], [-2.7037, 6.243928, 2.1308], [-2.7037, 4.682946, 4.2616], [-2.7037, 6.243928, 6.3924], [-2.7037, 4.682946, 8.5232], [-2.7037, 6.243928, 10.654], [-4.05555, 7.024419, 0.0], [-4.05555, 8.585401, 2.1308], [-4.05555, 7.024419, 4.2616], [-4.05555, 8.585401, 6.3924], [-4.05555, 7.024419, 8.5232], [-4.05555, 8.585401, 10.654], [2.7037, 0.0, 0.0], [2.7037, 1.560982, 2.1308], [2.7037, 0.0, 4.2616], [2.7037, 1.560982, 6.3924], [2.7037, 0.0, 8.5232], [2.7037, 1.560982, 10.654], [1.35185, 2.341473, 0.0], [1.35185, 3.902455, 2.1308], [1.35185, 2.341473, 4.2616], [1.35185, 3.902455, 6.3924], [1.35185, 2.341473, 8.5232], [1.35185, 3.902455, 10.654], [0.0, 4.682946, 0.0], [0.0, 6.243928, 2.1308], [0.0, 4.682946, 4.2616], [0.0, 6.243928, 6.3924], [0.0, 4.682946, 8.5232], [0.0, 6.243928, 10.654], [-1.35185, 7.024419, 0.0], [-1.35185, 8.585401, 2.1308], [-1.35185, 7.024419, 4.2616], [-1.35185, 8.585401, 6.3924], [-1.35185, 7.024419, 8.5232], [-1.35185, 8.585401, 10.654], [5.4074, 0.0, 0.0], [5.4074, 1.560982, 2.1308], [5.4074, 0.0, 4.2616], [5.4074, 1.560982, 6.3924], [5.4074, 0.0, 8.5232], [5.4074, 1.560982, 10.654], [4.05555, 2.341473, 0.0], [4.05555, 3.902455, 2.1308], [4.05555, 2.341473, 4.2616], [4.05555, 3.902455, 6.3924], [4.05555, 2.341473, 8.5232], [4.05555, 3.902455, 10.654], [2.7037, 4.682946, 0.0], [2.7037, 6.243928, 2.1308], [2.7037, 4.682946, 4.2616], [2.7037, 6.243928, 6.3924], [2.7037, 4.682946, 8.5232], [2.7037, 6.243928, 10.654], [1.35185, 7.024419, 0.0], [1.35185, 8.585401, 2.1308], [1.35185, 7.024419, 4.2616], [1.35185, 8.585401, 6.3924], [1.35185, 7.024419, 8.5232], [1.35185, 8.585401, 10.654], [8.1111, 0.0, 0.0], [8.1111, 1.560982, 2.1308], [8.1111, 0.0, 4.2616], [8.1111, 1.560982, 6.3924], [8.1111, 0.0, 8.5232], [8.1111, 1.560982, 10.654], [6.75925, 2.341473, 0.0], [6.75925, 3.902455, 2.1308], [6.75925, 2.341473, 4.2616], [6.75925, 3.902455, 6.3924], [6.75925, 2.341473, 8.5232], [6.75925, 3.902455, 10.654], [5.4074, 4.682946, 0.0], [5.4074, 6.243928, 2.1308], [5.4074, 4.682946, 4.2616], [5.4074, 6.243928, 6.3924], [5.4074, 4.682946, 8.5232], [5.4074, 6.243928, 10.654], [4.05555, 7.024419, 0.0], [4.05555, 8.585401, 2.1308], [4.05555, 7.024419, 4.2616], [4.05555, 8.585401, 6.3924], [4.05555, 7.024419, 8.5232], [4.05555, 8.585401, 10.654]]}, "relaxed_by_dft_angstrom": {"symbols": ["Ru", "Ru", "Ru", "Ru", "Ru", "Ru", "Ru", "Ru", "Ru", "Ru", "Ru", "Ru", "Ru", "Ru", "Ru", "Ru", "Ru", "Ru", "Ru", "Ru", "Ru", "Ru", "Ru", "Ru", "Ru", "Ru", "Ru", "Ru", "Ru", "Ru", "Ru", "Ru", "Ru", "Ru", "Ru", "Ru", "Ru", "Ru", "Ru", "Ru", "Ru", "Ru", "Ru", "Ru", "Ru", "Ru", "Ru", "Ru", "Ru", "Ru", "Ru", "Ru", "Ru", "Ru", "Ru", "Ru", "Ru", "Ru", "Ru", "Ru", "Ru", "Ru", "Ru", "Ru", "Ru", "Ru", "Ru", "Ru", "Ru", "Ru", "Ru", "Ru", "Ru", "Ru", "Ru", "Ru", "Ru", "Ru", "Ru", "Ru", "Ru", "Ru", "Ru", "Ru", "Ru", "Ru", "Ru", "Ru", "Ru", "Ru", "Ru", "Ru", "Ru", "Ru", "Ru", "Ru"], "cell": [[10.8148, 0.0, 0.0], [-5.4074, 9.365892, 0.0], [0.0, 0.0, 12.7848]], "positions": [[-0.0, -0.0, -0.0], [0.0, 1.560982, 2.1308], [-0.0, -0.0, 4.2616], [0.0, 1.560982, 6.3924], [-0.0, -0.0, 8.5232], [0.0, 1.560982, 10.654], [-1.35185, 2.341473, -0.0], [-1.35185, 3.902455, 2.1308], [-1.35185, 2.341473, 4.2616], [-1.35185, 3.902455, 6.3924], [-1.35185, 2.341473, 8.5232], [-1.35185, 3.902455, 10.654], [-2.7037, 4.682946, -0.0], [-2.7037, 6.243928, 2.1308], [-2.7037, 4.682946, 4.2616], [-2.7037, 6.243928, 6.3924], [-2.7037, 4.682946, 8.5232], [-2.7037, 6.243928, 10.654], [-4.05555, 7.024419, -0.0], [-4.05555, 8.585401, 2.1308], [-4.05555, 7.024419, 4.2616], [-4.05555, 8.585401, 6.3924], [-4.05555, 7.024419, 8.5232], [-4.05555, 8.585401, 10.654], [2.7037, -0.0, -0.0], [2.7037, 1.560982, 2.1308], [2.7037, -0.0, 4.2616], [2.7037, 1.560982, 6.3924], [2.7037, -0.0, 8.5232], [2.7037, 1.560982, 10.654], [1.35185, 2.341473, -0.0], [1.35185, 3.902455, 2.1308], [1.35185, 2.341473, 4.2616], [1.35185, 3.902455, 6.3924], [1.35185, 2.341473, 8.5232], [1.35185, 3.902455, 10.654], [-0.0, 4.682946, -0.0], [0.0, 6.243928, 2.1308], [-0.0, 4.682946, 4.2616], [0.0, 6.243928, 6.3924], [-0.0, 4.682946, 8.5232], [0.0, 6.243928, 10.654], [-1.35185, 7.024419, -0.0], [-1.35185, 8.585401, 2.1308], [-1.35185, 7.024419, 4.2616], [-1.35185, 8.585401, 6.3924], [-1.35185, 7.024419, 8.5232], [-1.35185, 8.585401, 10.654], [5.4074, -0.0, -0.0], [5.4074, 1.560982, 2.1308], [5.4074, -0.0, 4.2616], [5.4074, 1.560982, 6.3924], [5.4074, -0.0, 8.5232], [5.4074, 1.560982, 10.654], [4.05555, 2.341473, -0.0], [4.05555, 3.902455, 2.1308], [4.05555, 2.341473, 4.2616], [4.05555, 3.902455, 6.3924], [4.05555, 2.341473, 8.5232], [4.05555, 3.902455, 10.654], [2.7037, 4.682946, -0.0], [2.7037, 6.243928, 2.1308], [2.7037, 4.682946, 4.2616], [2.7037, 6.243928, 6.3924], [2.7037, 4.682946, 8.5232], [2.7037, 6.243928, 10.654], [1.35185, 7.024419, -0.0], [1.35185, 8.585401, 2.1308], [1.35185, 7.024419, 4.2616], [1.35185, 8.585401, 6.3924], [1.35185, 7.024419, 8.5232], [1.35185, 8.585401, 10.654], [8.1111, -0.0, -0.0], [8.1111, 1.560982, 2.1308], [8.1111, -0.0, 4.2616], [8.1111, 1.560982, 6.3924], [8.1111, -0.0, 8.5232], [8.1111, 1.560982, 10.654], [6.75925, 2.341473, -0.0], [6.75925, 3.902455, 2.1308], [6.75925, 2.341473, 4.2616], [6.75925, 3.902455, 6.3924], [6.75925, 2.341473, 8.5232], [6.75925, 3.902455, 10.654], [5.4074, 4.682946, -0.0], [5.4074, 6.243928, 2.1308], [5.4074, 4.682946, 4.2616], [5.4074, 6.243928, 6.3924], [5.4074, 4.682946, 8.5232], [5.4074, 6.243928, 10.654], [4.05555, 7.024419, -0.0], [4.05555, 8.585401, 2.1308], [4.05555, 7.024419, 4.2616], [4.05555, 8.585401, 6.3924], [4.05555, 7.024419, 8.5232], [4.05555, 8.585401, 10.654]]}}, {"cell": "grain with one K", "site": "in place of one Ru, 12 neighbours at 2.75–2.80 Å and the next at 3.76", "energy_from_the_grain_eV": 0.0, "k_mesh": [5, 5, 5], "energy_eV": -561152.534694362, "stress_GPa": [[-2.2169, -0.0, -0.0], [-0.0, -2.2169, -0.0], [-0.0, -0.0, -3.1169]], "total_site_moment_bohr_magnetons": 0.0, "start_made_by": "relaxation in the learned potential PET-OMat", "start_angstrom": {"symbols": ["K", "Ru", "Ru", "Ru", "Ru", "Ru", "Ru", "Ru", "Ru", "Ru", "Ru", "Ru", "Ru", "Ru", "Ru", "Ru", "Ru", "Ru", "Ru", "Ru", "Ru", "Ru", "Ru", "Ru", "Ru", "Ru", "Ru", "Ru", "Ru", "Ru", "Ru", "Ru", "Ru", "Ru", "Ru", "Ru", "Ru", "Ru", "Ru", "Ru", "Ru", "Ru", "Ru", "Ru", "Ru", "Ru", "Ru", "Ru", "Ru", "Ru", "Ru", "Ru", "Ru", "Ru", "Ru", "Ru", "Ru", "Ru", "Ru", "Ru", "Ru", "Ru", "Ru", "Ru", "Ru", "Ru", "Ru", "Ru", "Ru", "Ru", "Ru", "Ru", "Ru", "Ru", "Ru", "Ru", "Ru", "Ru", "Ru", "Ru", "Ru", "Ru", "Ru", "Ru", "Ru", "Ru", "Ru", "Ru", "Ru", "Ru", "Ru", "Ru", "Ru", "Ru", "Ru", "Ru"], "cell": [[10.8148, 0.0, 0.0], [-5.4074, 9.365892, 0.0], [0.0, 0.0, 12.7848]], "positions": [[0.000944, 0.003896, 0.004883], [0.000944, 1.615962, 2.231115], [0.000944, 0.003896, 4.266174], [0.000944, 1.563977, 6.397283], [0.000944, 0.003896, 8.528392], [0.000944, 1.615962, 10.563451], [-1.394865, 2.427216, 0.004883], [-1.353296, 3.91403, 2.154544], [-1.361887, 2.352873, 4.28571], [-1.351181, 3.911917, 6.397283], [-1.361887, 2.352873, 8.508856], [-1.353296, 3.91403, 10.640022], [-2.6897, 4.69438, 0.004883], [-2.697301, 6.241915, 2.154544], [-2.705921, 4.685015, 4.27333], [-2.698074, 6.244803, 6.397283], [-2.705921, 4.685015, 8.521236], [-2.697301, 6.241915, 10.640022], [-4.005704, 6.949322, 0.004883], [-4.010366, 8.563756, 2.231115], [-4.053598, 7.015054, 4.28571], [-4.055387, 8.589748, 6.397283], [-4.053598, 7.015054, 8.508856], [-4.010366, 8.563756, 10.563451], [2.797505, 0.001043, 0.004883], [2.687863, 1.55519, 2.123882], [2.716633, 0.009655, 4.28571], [2.707114, 1.566304, 6.397283], [2.716633, 0.009655, 8.508856], [2.687863, 1.55519, 10.670684], [1.396754, 2.427216, 0.004883], [1.355184, 3.91403, 2.154544], [1.363776, 2.352873, 4.28571], [1.35307, 3.911917, 6.397283], [1.363776, 2.352873, 8.508856], [1.355184, 3.91403, 10.640022], [0.000944, 4.680581, 0.004883], [0.000944, 6.247824, 2.137559], [0.000944, 4.692056, 4.269918], [0.000944, 6.247824, 6.397283], [0.000944, 4.692056, 8.524648], [0.000944, 6.247824, 10.657007], [-1.356329, 7.031446, 0.004883], [-1.343061, 8.587528, 2.154544], [-1.346391, 7.025709, 4.269918], [-1.345948, 8.586753, 6.397283], [-1.346391, 7.025709, 8.524648], [-1.343061, 8.587528, 10.640022], [5.408344, -0.011179, 0.004883], [5.408344, 1.565241, 2.139797], [5.408344, 0.007551, 4.27333], [5.408344, 1.570024, 6.397283], [5.408344, 0.007551, 8.521236], [5.408344, 1.565241, 10.654768], [4.056615, 2.345439, 0.004883], [4.056808, 3.90617, 2.139797], [4.054017, 2.343939, 4.263872], [4.06095, 3.903779, 6.397283], [4.054017, 2.343939, 8.530694], [4.056808, 3.90617, 10.654768], [2.691589, 4.69438, 0.004883], [2.699189, 6.241915, 2.154544], [2.707809, 4.685015, 4.27333], [2.699962, 6.244803, 6.397283], [2.707809, 4.685015, 8.521236], [2.699189, 6.241915, 10.640022], [1.358217, 7.031446, 0.004883], [1.344949, 8.587528, 2.154544], [1.348279, 7.025709, 4.269918], [1.347837, 8.586753, 6.397283], [1.348279, 7.025709, 8.524648], [1.344949, 8.587528, 10.640022], [8.019183, 0.001043, 0.004883], [8.128826, 1.55519, 2.123882], [8.100056, 0.009655, 4.28571], [8.109574, 1.566304, 6.397283], [8.100056, 0.009655, 8.508856], [8.128826, 1.55519, 10.670684], [6.760074, 2.345439, 0.004883], [6.75988, 3.90617, 2.139797], [6.762672, 2.343939, 4.263872], [6.755738, 3.903779, 6.397283], [6.762672, 2.343939, 8.530694], [6.75988, 3.90617, 10.654768], [5.408344, 4.686703, 0.004883], [5.408344, 6.267202, 2.123882], [5.408344, 4.689703, 4.263872], [5.408344, 6.244972, 6.397283], [5.408344, 4.689703, 8.530694], [5.408344, 6.267202, 10.670684], [4.007593, 6.949322, 0.004883], [4.012254, 8.563756, 2.231115], [4.055487, 7.015054, 4.28571], [4.057275, 8.589748, 6.397283], [4.055487, 7.015054, 8.508856], [4.012254, 8.563756, 10.563451]]}, "relaxed_by_dft_angstrom": {"symbols": ["K", "Ru", "Ru", "Ru", "Ru", "Ru", "Ru", "Ru", "Ru", "Ru", "Ru", "Ru", "Ru", "Ru", "Ru", "Ru", "Ru", "Ru", "Ru", "Ru", "Ru", "Ru", "Ru", "Ru", "Ru", "Ru", "Ru", "Ru", "Ru", "Ru", "Ru", "Ru", "Ru", "Ru", "Ru", "Ru", "Ru", "Ru", "Ru", "Ru", "Ru", "Ru", "Ru", "Ru", "Ru", "Ru", "Ru", "Ru", "Ru", "Ru", "Ru", "Ru", "Ru", "Ru", "Ru", "Ru", "Ru", "Ru", "Ru", "Ru", "Ru", "Ru", "Ru", "Ru", "Ru", "Ru", "Ru", "Ru", "Ru", "Ru", "Ru", "Ru", "Ru", "Ru", "Ru", "Ru", "Ru", "Ru", "Ru", "Ru", "Ru", "Ru", "Ru", "Ru", "Ru", "Ru", "Ru", "Ru", "Ru", "Ru", "Ru", "Ru", "Ru", "Ru", "Ru", "Ru"], "cell": [[10.8148, 0.0, 0.0], [-5.4074, 9.365892, 0.0], [0.0, 0.0, 12.7848]], "positions": [[0.000944, 0.003896, 0.004883], [0.000944, 1.616206, 2.235353], [0.000944, 0.003896, 4.271081], [0.000944, 1.568049, 6.397283], [0.000944, 0.003896, 8.523485], [0.000944, 1.616206, 10.559213], [-1.397005, 2.429816, 0.004883], [-1.353768, 3.910609, 2.153996], [-1.364082, 2.352798, 4.283578], [-1.351321, 3.91308, 6.397283], [-1.364082, 2.352798, 8.510988], [-1.353768, 3.910609, 10.64057], [-2.690033, 4.694188, 0.004883], [-2.700499, 6.243217, 2.153996], [-2.706572, 4.684639, 4.273093], [-2.697136, 6.2441, 6.397283], [-2.706572, 4.684639, 8.521473], [-2.700499, 6.243217, 10.64057], [-4.004523, 6.946169, 0.004883], [-4.010155, 8.563634, 2.235353], [-4.054761, 7.013191, 4.283578], [-4.05186, 8.587712, 6.397283], [-4.054761, 7.013191, 8.510988], [-4.010155, 8.563634, 10.559213], [2.800827, 0.001597, 0.004883], [2.686442, 1.554369, 2.126828], [2.717665, 0.011593, 4.283578], [2.707648, 1.566613, 6.397283], [2.717665, 0.011593, 8.510988], [2.686442, 1.554369, 10.667738], [1.398894, 2.429816, 0.004883], [1.355656, 3.910609, 2.153996], [1.36597, 2.352798, 4.283578], [1.35321, 3.91308, 6.397283], [1.36597, 2.352798, 8.510988], [1.355656, 3.910609, 10.64057], [0.000944, 4.6761, 0.004883], [0.000944, 6.247824, 2.140238], [0.000944, 4.68948, 4.266496], [0.000944, 6.247824, 6.397283], [0.000944, 4.68948, 8.52807], [0.000944, 6.247824, 10.654328], [-1.360209, 7.033687, 0.004883], [-1.345787, 8.589647, 2.153996], [-1.348622, 7.026997, 4.266496], [-1.344871, 8.586293, 6.397283], [-1.348622, 7.026997, 8.52807], [-1.345787, 8.589647, 10.64057], [5.408344, -0.010795, 0.004883], [5.408344, 1.565426, 2.139211], [5.408344, 0.008303, 4.273093], [5.408344, 1.567571, 6.397283], [5.408344, 0.008303, 8.521473], [5.408344, 1.565426, 10.655355], [4.051493, 2.342482, 0.004883], [4.056969, 3.906077, 2.139211], [4.054635, 2.344296, 4.26444], [4.058826, 3.905005, 6.397283], [4.054635, 2.344296, 8.530126], [4.056969, 3.906077, 10.655355], [2.691921, 4.694188, 0.004883], [2.702388, 6.243217, 2.153996], [2.708461, 4.684639, 4.273093], [2.699024, 6.2441, 6.397283], [2.708461, 4.684639, 8.521473], [2.702388, 6.243217, 10.64057], [1.362097, 7.033687, 0.004883], [1.347676, 8.589647, 2.153996], [1.35051, 7.026997, 4.266496], [1.346759, 8.586293, 6.397283], [1.35051, 7.026997, 8.52807], [1.347676, 8.589647, 10.64057], [8.015862, 0.001597, 0.004883], [8.130246, 1.554369, 2.126828], [8.099023, 0.011593, 4.283578], [8.109041, 1.566613, 6.397283], [8.099023, 0.011593, 8.510988], [8.130246, 1.554369, 10.667738], [6.765195, 2.342482, 0.004883], [6.75972, 3.906077, 2.139211], [6.762053, 2.344296, 4.26444], [6.757862, 3.905005, 6.397283], [6.762053, 2.344296, 8.530126], [6.75972, 3.906077, 10.655355], [5.408344, 4.692617, 0.004883], [5.408344, 6.268843, 2.126828], [5.408344, 4.688989, 4.26444], [5.408344, 6.244356, 6.397283], [5.408344, 4.688989, 8.530126], [5.408344, 6.268843, 10.667738], [4.006411, 6.946169, 0.004883], [4.012043, 8.563634, 2.235353], [4.056649, 7.013191, 4.283578], [4.053748, 8.587712, 6.397283], [4.056649, 7.013191, 8.510988], [4.012043, 8.563634, 10.559213]]}}, {"cell": "close-packed stack, pure, with no fault", "k_mesh": [17, 17, 6], "energy_eV": -141376.86864928063, "stress_GPa": [[-0.0061, -0.0, -0.0], [-0.0, -0.0061, 0.0], [-0.0, 0.0, -0.0593]], "total_site_moment_bohr_magnetons": 0.0, "start_made_by": "the ideal lattice", "start_angstrom": {"symbols": ["Ru", "Ru", "Ru", "Ru", "Ru", "Ru", "Ru", "Ru", "Ru", "Ru", "Ru", "Ru", "Ru", "Ru", "Ru", "Ru", "Ru", "Ru", "Ru", "Ru", "Ru", "Ru", "Ru", "Ru"], "cell": [[5.408, 0.0, 0.0], [2.704, 4.683465, 0.0], [0.0, 0.0, 12.786]], "positions": [[0.0, 0.0, 0.0], [6.76, 3.902888, 2.131], [1.352, 2.341733, 0.0], [5.408, 1.561155, 2.131], [2.704, 0.0, 0.0], [4.056, 3.902888, 2.131], [4.056, 2.341733, 0.0], [2.704, 1.561155, 2.131], [0.0, 0.0, 4.262], [6.76, 3.902888, 6.393], [1.352, 2.341733, 4.262], [5.408, 1.561155, 6.393], [2.704, 0.0, 4.262], [4.056, 3.902888, 6.393], [4.056, 2.341733, 4.262], [2.704, 1.561155, 6.393], [0.0, 0.0, 8.524], [6.76, 3.902888, 10.655], [1.352, 2.341733, 8.524], [5.408, 1.561155, 10.655], [2.704, 0.0, 8.524], [4.056, 3.902888, 10.655], [4.056, 2.341733, 8.524], [2.704, 1.561155, 10.655]]}, "relaxed_by_dft_angstrom": {"symbols": ["Ru", "Ru", "Ru", "Ru", "Ru", "Ru", "Ru", "Ru", "Ru", "Ru", "Ru", "Ru", "Ru", "Ru", "Ru", "Ru", "Ru", "Ru", "Ru", "Ru", "Ru", "Ru", "Ru", "Ru"], "cell": [[5.408, 0.0, 0.0], [2.704, 4.683465, 0.0], [0.0, 0.0, 12.786]], "positions": [[-0.0, 0.0, -0.0], [6.76, 3.902888, 2.131], [1.352, 2.341733, -0.0], [5.408, 1.561155, 2.131], [2.704, 0.0, -0.0], [4.056, 3.902888, 2.131], [4.056, 2.341733, -0.0], [2.704, 1.561155, 2.131], [-0.0, 0.0, 4.262], [6.76, 3.902888, 6.393], [1.352, 2.341733, 4.262], [5.408, 1.561155, 6.393], [2.704, 0.0, 4.262], [4.056, 3.902888, 6.393], [4.056, 2.341733, 4.262], [2.704, 1.561155, 6.393], [-0.0, 0.0, 8.524], [6.76, 3.902888, 10.655], [1.352, 2.341733, 8.524], [5.408, 1.561155, 10.655], [2.704, 0.0, 8.524], [4.056, 3.902888, 10.655], [4.056, 2.341733, 8.524], [2.704, 1.561155, 10.655]]}}, {"cell": "close-packed stack, pure, with a fault", "k_mesh": [17, 17, 6], "energy_eV": -141375.7587891387, "stress_GPa": [[0.8181, -0.0008, 0.0001], [-0.0008, 0.8171, -0.0001], [0.0001, -0.0001, -4.6224]], "total_site_moment_bohr_magnetons": 0.0, "start_made_by": "the ideal lattice", "start_angstrom": {"symbols": ["Ru", "Ru", "Ru", "Ru", "Ru", "Ru", "Ru", "Ru", "Ru", "Ru", "Ru", "Ru", "Ru", "Ru", "Ru", "Ru", "Ru", "Ru", "Ru", "Ru", "Ru", "Ru", "Ru", "Ru"], "cell": [[5.408, 0.0, 0.0], [2.704, 4.683465, 0.0], [-1.352, 0.780578, 12.786]], "positions": [[0.0, 0.0, 0.0], [6.76, 3.902888, 2.131], [1.352, 2.341733, 0.0], [5.408, 1.561155, 2.131], [2.704, 0.0, 0.0], [4.056, 3.902888, 2.131], [4.056, 2.341733, 0.0], [2.704, 1.561155, 2.131], [2.704, 4.683465, 4.262], [1.352, 3.902888, 6.393], [1.352, 2.341733, 4.262], [0.0, 1.561155, 6.393], [5.408, 4.683465, 4.262], [4.056, 3.902888, 6.393], [4.056, 2.341733, 4.262], [2.704, 1.561155, 6.393], [2.704, 4.683465, 8.524], [1.352, 3.902888, 10.655], [1.352, 2.341733, 8.524], [0.0, 1.561155, 10.655], [5.408, 4.683465, 8.524], [4.056, 3.902888, 10.655], [4.056, 2.341733, 8.524], [2.704, 1.561155, 10.655]]}, "relaxed_by_dft_angstrom": {"symbols": ["Ru", "Ru", "Ru", "Ru", "Ru", "Ru", "Ru", "Ru", "Ru", "Ru", "Ru", "Ru", "Ru", "Ru", "Ru", "Ru", "Ru", "Ru", "Ru", "Ru", "Ru", "Ru", "Ru", "Ru"], "cell": [[5.408, 0.0, 0.0], [2.704, 4.683465, 0.0], [-1.352, 0.780578, 12.786]], "positions": [[3.4e-05, -2e-05, 0.042559], [6.760016, 3.902878, 2.158645], [1.352034, 2.341713, 0.042559], [5.408016, 1.561146, 2.158645], [2.704034, -2e-05, 0.042559], [4.056016, 3.902878, 2.158645], [4.056034, 2.341713, 0.042559], [2.704016, 1.561146, 2.158645], [2.704011, 4.683459, 4.260442], [1.351989, 3.902894, 6.394558], [1.352011, 2.341726, 4.260442], [-1.1e-05, 1.561162, 6.394558], [5.408011, 4.683459, 4.260442], [4.055989, 3.902894, 6.394558], [4.056011, 2.341726, 4.260442], [2.703989, 1.561162, 6.394558], [2.703984, 4.683475, 8.496355], [1.351966, 3.902908, 10.612441], [1.351984, 2.341742, 8.496355], [-3.4e-05, 1.561175, 10.612441], [5.407984, 4.683475, 8.496355], [4.055966, 3.902908, 10.612441], [4.055984, 2.341742, 8.496355], [2.703966, 1.561175, 10.612441]]}}, {"cell": "close-packed stack, one K, with no fault", "k_mesh": [13, 13, 5], "energy_eV": -137021.65625506145, "stress_GPa": [[0.7135, 0.0, -0.0], [0.0, 0.7135, -0.0], [-0.0, -0.0, -1.0887]], "total_site_moment_bohr_magnetons": 0.0, "start_made_by": "relaxation in the learned potential PET-OMat", "start_angstrom": {"symbols": ["K", "Ru", "Ru", "Ru", "Ru", "Ru", "Ru", "Ru", "Ru", "Ru", "Ru", "Ru", "Ru", "Ru", "Ru", "Ru", "Ru", "Ru", "Ru", "Ru", "Ru", "Ru", "Ru", "Ru"], "cell": [[5.458, 0.0, 0.0], [2.729, 4.726767, 0.0], [0.0, 0.0, 12.903]], "positions": [[0.005126, 0.016424, -0.02275], [6.797136, 3.937793, 2.262644], [1.341124, 2.396263, -0.02275], [5.463126, 1.627219, 2.262644], [2.734126, -0.016488, -0.02275], [4.129116, 3.937793, 2.262644], [4.127128, 2.396263, -0.02275], [2.734126, 1.592013, 2.055376], [0.005126, 0.016424, 4.306836], [6.827493, 3.955319, 6.42875], [1.385973, 2.370369, 4.319807], [5.463126, 1.592167, 6.42875], [2.734126, 0.0353, 4.319807], [4.09876, 3.955319, 6.42875], [4.082279, 2.370369, 4.319807], [2.734126, 1.592013, 6.42875], [0.005126, 0.016424, 8.550664], [6.797136, 3.937793, 10.594855], [1.385973, 2.370369, 8.537692], [5.463126, 1.627219, 10.594855], [2.734126, 0.0353, 8.537692], [4.129116, 3.937793, 10.594855], [4.082279, 2.370369, 8.537692], [2.734126, 1.592013, 10.802124]]}, "relaxed_by_dft_angstrom": {"symbols": ["K", "Ru", "Ru", "Ru", "Ru", "Ru", "Ru", "Ru", "Ru", "Ru", "Ru", "Ru", "Ru", "Ru", "Ru", "Ru", "Ru", "Ru", "Ru", "Ru", "Ru", "Ru", "Ru", "Ru"], "cell": [[5.458, 0.0, 0.0], [2.729, 4.726767, 0.0], [0.0, 0.0, 12.903]], "positions": [[0.005126, 0.016424, -0.02275], [6.793965, 3.935962, 2.249446], [1.36092, 2.384834, -0.02275], [5.463126, 1.630881, 2.249446], [2.734126, 0.006371, -0.02275], [4.132287, 3.935962, 2.249446], [4.107332, 2.384834, -0.02275], [2.734126, 1.592013, 2.081289], [0.005126, 0.016424, 4.305235], [6.830079, 3.956813, 6.42875], [1.385419, 2.370689, 4.312911], [5.463126, 1.58918, 6.42875], [2.734126, 0.03466, 4.312911], [4.096173, 3.956813, 6.42875], [4.082833, 2.370689, 4.312911], [2.734126, 1.592013, 6.42875], [0.005126, 0.016424, 8.552264], [6.793965, 3.935962, 10.608053], [1.385419, 2.370689, 8.544588], [5.463126, 1.630881, 10.608053], [2.734126, 0.03466, 8.544588], [4.132287, 3.935962, 10.608053], [4.082833, 2.370689, 8.544588], [2.734126, 1.592013, 10.77621]]}}, {"cell": "close-packed stack, one K in layer 1 from a fault", "k_mesh": [13, 13, 5], "energy_eV": -137021.50762569968, "stress_GPa": [[-0.7041, 0.0216, -0.0435], [0.0216, -0.0659, -0.3112], [-0.0435, -0.3112, -5.3593]], "total_site_moment_bohr_magnetons": 0.0, "start_made_by": "relaxation in the learned potential PET-OMat", "start_angstrom": {"symbols": ["K", "Ru", "Ru", "Ru", "Ru", "Ru", "Ru", "Ru", "Ru", "Ru", "Ru", "Ru", "Ru", "Ru", "Ru", "Ru", "Ru", "Ru", "Ru", "Ru", "Ru", "Ru", "Ru", "Ru"], "cell": [[5.458, 0.0, 0.0], [2.729, 4.726767, 0.0], [-1.3645, 0.787794, 12.903]], "positions": [[-0.006133, 0.283216, -0.093689], [6.821791, 3.92117, 2.287784], [1.491326, 2.53362, 0.050466], [5.449937, 1.619299, 2.327935], [2.720946, -0.137449, 0.135908], [4.077452, 3.921614, 2.285049], [3.954031, 2.531496, 0.051328], [2.720341, 1.565953, 2.172364], [2.72315, 4.724553, 4.339688], [1.357401, 3.940757, 6.451517], [1.372963, 2.357275, 4.357522], [-0.014112, 1.567897, 6.452504], [5.447338, 4.729922, 4.356614], [4.084843, 3.932192, 6.462411], [4.067634, 2.359207, 4.348739], [2.726275, 1.565071, 6.44104], [2.729662, 4.707188, 8.542938], [1.357902, 3.83331, 10.618453], [1.357987, 2.362298, 8.5345], [0.075967, 1.598617, 10.5628], [5.441344, 4.706987, 8.549362], [4.086805, 3.904974, 10.802424], [4.084413, 2.364622, 8.550265], [2.636944, 1.597171, 10.562965]]}, "relaxed_by_dft_angstrom": {"symbols": ["K", "Ru", "Ru", "Ru", "Ru", "Ru", "Ru", "Ru", "Ru", "Ru", "Ru", "Ru", "Ru", "Ru", "Ru", "Ru", "Ru", "Ru", "Ru", "Ru", "Ru", "Ru", "Ru", "Ru"], "cell": [[5.458, 0.0, 0.0], [2.729, 4.726767, 0.0], [-1.3645, 0.787794, 12.903]], "positions": [[-0.006033, 0.288706, -0.085612], [6.82447, 3.918326, 2.284506], [1.503859, 2.539821, 0.048589], [5.450527, 1.619551, 2.315085], [2.72443, -0.156758, 0.132904], [4.074176, 3.913948, 2.287675], [3.948723, 2.546199, 0.042621], [2.725448, 1.56059, 2.160249], [2.723018, 4.725305, 4.329623], [1.357209, 3.940615, 6.45755], [1.369937, 2.356336, 4.350593], [-0.014663, 1.56917, 6.464011], [5.447618, 4.731074, 4.347617], [4.083404, 3.932659, 6.469318], [4.073217, 2.357528, 4.338614], [2.727501, 1.568525, 6.431791], [2.726438, 4.708032, 8.5419], [1.343374, 3.836067, 10.628481], [1.35588, 2.364728, 8.549185], [0.074528, 1.598955, 10.574168], [5.441257, 4.711354, 8.556522], [4.099111, 3.897564, 10.788124], [4.081985, 2.364105, 8.561856], [2.630792, 1.598561, 10.575517]]}}, {"cell": "close-packed stack, one K in layer 2 from a fault", "k_mesh": [13, 13, 5], "energy_eV": -137021.00158941245, "stress_GPa": [[0.9312, -0.0651, -0.0682], [-0.0651, 0.856, 0.0394], [-0.0682, 0.0394, -4.603]], "total_site_moment_bohr_magnetons": 0.0, "start_made_by": "relaxation in the learned potential PET-OMat", "start_angstrom": {"symbols": ["Ru", "K", "Ru", "Ru", "Ru", "Ru", "Ru", "Ru", "Ru", "Ru", "Ru", "Ru", "Ru", "Ru", "Ru", "Ru", "Ru", "Ru", "Ru", "Ru", "Ru", "Ru", "Ru", "Ru"], "cell": [[5.458, 0.0, 0.0], [2.729, 4.726767, 0.0], [-1.3645, 0.787794, 12.903]], "positions": [[0.072401, 0.034212, -0.121108], [6.805982, 3.926736, 2.054926], [1.352216, 2.250916, -0.121108], [5.47904, 1.541668, 2.221286], [2.632154, 0.03414, -0.120711], [4.077137, 3.958492, 2.222006], [4.08331, 2.347493, 0.160328], [2.685057, 1.547339, 2.222006], [2.733153, 4.723619, 4.413199], [1.349563, 3.925822, 6.459974], [1.350446, 2.3287, 4.413199], [-0.023322, 1.56728, 6.486656], [5.42813, 4.722239, 4.413076], [4.082304, 3.91276, 6.47238], [4.083818, 2.3472, 4.271218], [2.727246, 1.56573, 6.47238], [2.716543, 4.703276, 8.552024], [1.317199, 3.944508, 10.676695], [1.359758, 2.353256, 8.552024], [-0.008128, 1.558508, 10.708388], [5.445038, 4.712477, 8.573757], [4.114385, 3.947047, 10.686237], [4.073933, 2.352906, 8.541333], [2.713593, 1.520804, 10.686237]]}, "relaxed_by_dft_angstrom": {"symbols": ["Ru", "K", "Ru", "Ru", "Ru", "Ru", "Ru", "Ru", "Ru", "Ru", "Ru", "Ru", "Ru", "Ru", "Ru", "Ru", "Ru", "Ru", "Ru", "Ru", "Ru", "Ru", "Ru", "Ru"], "cell": [[5.458, 0.0, 0.0], [2.729, 4.726767, 0.0], [-1.3645, 0.787794, 12.903]], "positions": [[0.069509, 0.040322, -0.116112], [6.813383, 3.922463, 2.043536], [1.345478, 2.250365, -0.116112], [5.457776, 1.553945, 2.221218], [2.626899, 0.037174, -0.110271], [4.083431, 3.940422, 2.218887], [4.082308, 2.348072, 0.145604], [2.703853, 1.550923, 2.218887], [2.735563, 4.720757, 4.392859], [1.354076, 3.923217, 6.44897], [1.354129, 2.328044, 4.392859], [-0.022534, 1.566825, 6.488934], [5.432451, 4.719744, 4.403226], [4.08291, 3.912129, 6.47488], [4.082667, 2.347864, 4.286268], [2.728096, 1.565521, 6.47488], [2.711993, 4.700585, 8.55806], [1.317396, 3.944394, 10.671463], [1.359814, 2.358542, 8.55806], [-0.004174, 1.556225, 10.726685], [5.446812, 4.711452, 8.581462], [4.112124, 3.955641, 10.694027], [4.071975, 2.354037, 8.544103], [2.705019, 1.518465, 10.694027]]}}, {"cell": "close-packed stack, one K in layer 3 from a fault", "k_mesh": [13, 13, 5], "energy_eV": -137020.58199516748, "stress_GPa": [[1.4812, 0.0141, 0.1496], [0.0141, 1.4975, -0.0864], [0.1496, -0.0864, -5.1243]], "total_site_moment_bohr_magnetons": 0.0, "start_made_by": "relaxation in the learned potential PET-OMat", "start_angstrom": {"symbols": ["Ru", "Ru", "Ru", "Ru", "Ru", "Ru", "Ru", "Ru", "K", "Ru", "Ru", "Ru", "Ru", "Ru", "Ru", "Ru", "Ru", "Ru", "Ru", "Ru", "Ru", "Ru", "Ru", "Ru"], "cell": [[5.458, 0.0, 0.0], [2.729, 4.726767, 0.0], [-1.3645, 0.787794, 12.903]], "positions": [[0.018725, 0.008572, 0.016787], [6.799581, 3.942281, 2.045534], [1.352036, 2.389962, -0.030397], [5.460461, 1.622857, 2.045534], [2.724627, -0.008562, -0.026439], [4.127861, 3.938517, 2.046289], [4.115514, 2.400526, -0.026439], [2.735252, 1.591362, 2.224676], [2.736083, 4.74206, 4.307543], [1.33634, 3.9382, 6.548252], [1.341564, 2.396008, 4.269579], [0.003375, 1.629436, 6.548252], [5.464545, 4.710784, 4.273252], [4.129904, 3.937337, 6.555917], [4.1274, 2.39478, 4.273252], [2.733215, 1.592538, 6.351779], [2.731731, 4.744572, 8.56494], [1.352833, 3.925904, 10.687051], [1.386715, 2.36994, 8.582987], [0.022269, 1.6213, 10.687051], [5.464857, 4.765507, 8.58251], [4.117202, 3.944671, 10.703255], [4.080164, 2.367148, 8.58251], [2.714762, 1.603191, 10.670305]]}, "relaxed_by_dft_angstrom": {"symbols": ["Ru", "Ru", "Ru", "Ru", "Ru", "Ru", "Ru", "Ru", "K", "Ru", "Ru", "Ru", "Ru", "Ru", "Ru", "Ru", "Ru", "Ru", "Ru", "Ru", "Ru", "Ru", "Ru", "Ru"], "cell": [[5.458, 0.0, 0.0], [2.729, 4.726767, 0.0], [-1.3645, 0.787794, 12.903]], "positions": [[0.026724, 0.003953, -0.002434], [6.815983, 3.956357, 2.054103], [1.341626, 2.395973, -0.018845], [5.456472, 1.601614, 2.054103], [2.716258, -0.022269, -0.015052], [4.110754, 3.948393, 2.056118], [4.1232, 2.414627, -0.015052], [2.735329, 1.591318, 2.182973], [2.741806, 4.738756, 4.335558], [1.328617, 3.936111, 6.552572], [1.35419, 2.388718, 4.234846], [0.001322, 1.637169, 6.552572], [5.469016, 4.73268, 4.244271], [4.13674, 3.93339, 6.561372], [4.110673, 2.37996, 4.244271], [2.734012, 1.592077, 6.362858], [2.730472, 4.745299, 8.577518], [1.342986, 3.904736, 10.692596], [1.388985, 2.36863, 8.585491], [0.035678, 1.640412, 10.692596], [5.466247, 4.767757, 8.587089], [4.126929, 3.939054, 10.705098], [4.078911, 2.36482, 8.587089], [2.704087, 1.609355, 10.672271]]}}], "run_times": ["r²SCAN lattice constants in the DFT code (2 atoms): 54 s on 16 vCPUs (Intel Xeon).", "r²SCAN equation of state in the DFT code (2 atoms): 19 s on 16 vCPUs (AMD EPYC).", "vibrations with the learned potential PET-OMat (96 atoms): 56 s on 16 vCPUs (AMD EPYC).", "search for sites, and vibrations, with the learned potential PET-OMat (96 atoms): 118 s on 16 vCPUs (AMD EPYC).", "r²SCAN relaxation, 7 runs (24 to 96 atoms): 39 to 976 s each on 16 vCPUs (AMD EPYC, Intel Xeon).", "r²SCAN relaxation (24 atoms): 171 s on 60 vCPUs (AMD EPYC).", "search for states of lower symmetry with the learned potential PET-OMat (24 atoms): 25 s on 16 vCPUs (Intel Xeon)."]}